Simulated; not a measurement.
{"formula": "TaRu2Au", "space_group": "P4/mmm", "property": "band gap", "method": {"name": "HSE06, without phonons or spin–orbit coupling", "program": "dft", "known_error": "In our tests HSE06 closed several narrow gaps, of up to 0.3 eV, and an optical one of 0.75 eV. A zero can also be false where the real crystal has a lower symmetry."}, "values": {"band_gap_eV": 0.0, "band_gap_with_spin_orbit_eV": null}, "structure": {"cell": {"a": 4.02, "c": 3.746}, "sites": [["Ta", "1a", 0, 0, 0], ["Ru", "2e", 0, 0.5, 0.5], ["Au", "1c", 0.5, 0.5, 0]], "relaxed_in": "r²SCAN", "starting_structure": "a calculated one from the Alexandria database"}, "ground_state": {"method": "r²SCAN", "program": "dft", "energy_above_hull_meV_per_atom": 78, "band_gap_eV": 0.0, "band_gap_with_spin_orbit_eV": 0.0, "magnetic_order": "none"}, "notes_on_the_results": {"notes": ["HSE06 with spin–orbit coupling wasn't run, since so plain a metal would have no gap with it either."]}, "run_times": {"this_property": ["HSE06 single point with band energies (4 atoms, 250 k-points, bands at 4 k-points): 10 s on 16 vCPUs (AMD EPYC)."]}}